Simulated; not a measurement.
{"formula": "HfTiNi4Al2", "space_group": "P-6m2", "property": "relaxed structure and formation energy", "method": {"name": "r²SCAN", "program": "dft", "known_error": "On alloys and other crystals with few anions or none in our tests, it missed measured formation enthalpies by 0.05 eV per atom and volumes by 1.5% on average. Its competing phases and elements may have used any of our builds. Put on one zero, their energies agreed within 0.13 meV per atom in nine of ten, but about one magnetic run in fifty ended in another state."}, "notes": ["A learned potential took the relaxation's first steps, and DFT finished it. No distortion of lower symmetry was looked for, except any that an order of spins or orbitals brings, so the crystal may be unstable against one.", "The values with spin–orbit coupling rest on a further run, with no atom moved. All the others leave it out.", "The hull is built from a list of measured and predicted phases of these elements, in the same method. Most of those were relaxed by a learned potential and then loosely by DFT, which in a few left the potential's cell as it was.", "In our tests the cohesive energies of 22 transition metals missed by 0.4 eV per atom on average, and a compound carries its elements' errors in proportion.", "The states at the Fermi level are averaged over about 0.1 eV.", "A label such as Ni1 counts that element's sites, in the structure's order.", "Our list of phases has no other structure of this formula, so none was compared."], "values": {"formation_energy_eV_per_atom": -0.609, "energy_above_hull_meV_per_atom": 35, "cohesive_energy_eV_per_atom": 5.21, "band_gap_eV": 0.0, "states_at_fermi_level_per_eV_per_atom": 0.65, "unenhanced_sommerfeld_coefficient_mJ_per_K2_per_mol_of_atoms": 1.52, "density_g_per_cm3": 7.85, "volume_Å3_per_atom": 13.62, "magnetic_order": "none", "formation_energy_with_spin_orbit_eV_per_atom": -0.611, "band_gap_with_spin_orbit_eV": 0.0, "states_at_fermi_level_with_spin_orbit_per_eV_per_atom": 0.65, "dimensions_of_bonding": 3, "is_polar": false, "nearest_neighbours_Å": {"Ni–Al": 2.4, "Ti–Ni": 2.56, "Hf–Ni": 2.66}, "neighbours": {"Hf": "8 Ni (2 at 2.66 and 6 at 2.68 Å) and 6 Al at 3.10 Å", "Ti": "8 Ni (2 at 2.56 and 6 at 2.63 Å) and 6 Al at 2.96 Å", "Ni1": "3 Al at 2.40 Å, 4 Ni (1 at 2.47 and 3 at 2.67 Å), 3 Ti at 2.63 Å and 1 Hf at 2.66 Å", "Ni2": "3 Al at 2.43 Å, 1 Ti at 2.56 Å, 4 Ni (1 at 2.66 and 3 at 2.67 Å) and 3 Hf at 2.68 Å", "Al": "6 Ni (3 at 2.40 and 3 at 2.43 Å), 3 Ti at 2.96 Å and 3 Hf at 3.10 Å"}, "shortest_distances_of_other_pairs_Å": {"Al–Al": 3.66}, "lowest_mixture_of_other_formulas": [{"formula": "Ni2HfAl", "space_group": "P6_3/mmc", "share_of_atoms": 0.5, "formation_energy_eV_per_atom": -0.653, "structure_is_from": "Alexandria"}, {"formula": "Ni2TiAl", "space_group": "Fm-3m", "share_of_atoms": 0.5, "formation_energy_eV_per_atom": -0.636, "structure_is_from": "the Materials Project"}], "energy_above_that_mixture_meV_per_atom": 35}, "structure": {"cell": {"a": 4.022, "c": 7.78}, "sites": [["Hf", "1a", 0, 0, 0], ["Ti", "1d", "1/3", "2/3", 0.5], ["Ni", "2g", 0, 0, 0.3415], ["Ni", "2h", "1/3", "2/3", 0.1711], ["Al", "2i", "2/3", "1/3", 0.2646]], "relaxed_in": "r²SCAN", "before_relaxation": {"source": "a calculated one from the Open Quantum Materials Database", "space_group": "P-6m2", "cell": {"a": 4.044, "c": 7.811}, "sites": [["Hf", "1a", 0, 0, 0], ["Ti", "1d", "1/3", "2/3", 0.5], ["Ni", "2g", 0, 0, 0.3412], ["Ni", "2h", "1/3", "2/3", 0.1702], ["Al", "2i", "2/3", "1/3", 0.2648]]}}, "notes_on_the_results": {"notes": ["The formation energy is relative to hcp Hf, ω-Ti (lower in r²SCAN than its usual form), ferromagnetic fcc Ni and fcc Al.", "No lower state came from starting with parallel or opposed spins."]}, "run_times": {"relaxation_and_ground_state": ["The learned potential PET-OMat, first guess at the structure, which DFT may not use (8 atoms): 9 s on 4 vCPUs (AMD EPYC).", "r²SCAN single point, 10 runs: from 12 s (8 atoms, 108 k-points, spin-polarised) to 51 s (16 atoms, 243 k-points, spin-polarised, light settings) on 4 vCPUs (Intel Xeon), summing to 3.6 min.", "r²SCAN single point, 2 runs (16 atoms, spin-polarised, light settings): 14 s (250 k-points) and 15 s (300 k-points) on 16 vCPUs (AMD EPYC).", "r²SCAN relaxation (8 atoms, 405 k-points, 4 steps): 19 s on 4 vCPUs (Intel Xeon).", "r²SCAN relaxation (8 atoms, 1,008 k-points, 4 steps): 7 s on 16 vCPUs (AMD EPYC).", "r²SCAN single point with band energies (8 atoms, 500 k-points, bands at 168 k-points): 47 s on 4 vCPUs (Intel Xeon).", "r²SCAN single point with density of states (8 atoms, 196 k-points, 1,568-point k-mesh for the density of states): 31 s on 4 vCPUs (Intel Xeon).", "r²SCAN+SOC single point with density of states (8 atoms, 196 k-points, 1,568-point k-mesh for the density of states): 22 s on 16 vCPUs (Intel Xeon).", "Together these used 37 vCPU-minutes."]}}